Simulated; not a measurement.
{"subject": "A step of wet etching: the Si–Si bond of SiH₃–SiH₃, attacked in water by H₂O₂ with HCl, as an oxidant, with 3 further water molecules", "context": "The cluster is a free molecule that stands for one site of silicon, with no lattice to hold it. The etchant is met in the SC-2 clean. Clusters and etchants are crossed systematically, so this needn't be a workable etch, and one step's rate isn't a film's etch rate.", "cluster_smiles": "[SiH3:1][SiH3:2]", "etchant_smiles": "[OH:3][OH:4].Cl", "numbered_atoms": "1 is the centre, 2 leaves it, and 3 or an atom like it attacks, and parts from 4. Protons on N, O, S and halogens are free to move, so the names are of the starting forms.", "total_charge": 0, "method": {"search": "A learned potential (OrbMol-v2), with a correction for the solvent that we fitted to DFT, searched at random for the complexes, intermediates and saddles, with protons passing directly or by way of the other molecules. It kept only paths on which the named etchant breaks the named bond, though a water may bind the centre too, and which leave the cluster's other bonds whole. So an attack by another of the molecules, on another bond or on a capping group may be faster. Most of that search ran on a quicker network that we taught to copy the potential, which then refined the lowest. A further search sought only a 1,2-shift, in which the oxidant's O binds one end of the bond, and the other end moves on to it as the oxidant splits. All structures are closed shells, so no path by way of radicals, or of the solid's own electrons and holes, was searched.", "structures_and_vibrations": "B3LYP-D4 in PySCF, in a C-PCM continuum of water with SMD's radii (but at least 2 Å for metals), then converged the lowest candidates, followed each saddle downhill to both its ends by relaxations in short steps, and gave the vibrations, by differences of its forces. Its basis is def2-SVP on H to F, and def2-TZVP on heavier atoms without the main groups' f functions, with diffuse functions on N, chalcogens and halogens. Every structure, vibration and energy here is from DFT or beyond. ", "energies": "Final energies are single points by PySCF, in the def2-TZVPD basis with density fitting, in SMD's continuum of water at 25 °C, with SMD18's radii for Br and I and at least 2 Å for each metal. Elements past Kr have def2's scalar-relativistic core potentials, and there is no other relativity, no spin–orbit coupling and no counterpoise correction. The second continuum is C-PCM, with 1.2 times the van der Waals radii (1.32 Å for H, and at least 2.4 Å for metals) and no surface tensions. The values in a vacuum are on the same structures. There most ions with two or more negative charges don't bind their last electrons, which only the basis holds in. CCSD(T) is a composite estimate of its basis limit in a vacuum, with ωB97M-V's solvation energy added: Hartree–Fock in quadruple zeta, MP2's correlation extrapolated from triple and quadruple zeta (both by PySCF), and Psi4's DLPNO-CCSD(T) less its local MP2 in triple zeta, with its normal cut-offs, but for a tight one on pairs and looser ones on triples. The bases are jun-cc-pV(n+d)Z for H, B to F and Al to Cl, cc-pwCVnZ for the d block, and aug-cc-pwCVnZ less its highest diffuse shell for the heavier p block, with core potentials from Cu on. The d block's outer cores and the heavier p block's d shells are correlated, and other cores are frozen. On 14 small reactions of ours, the local approximation was 0.014 eV (0.6% of their mean size) from canonical CCSD(T) on average, and at most 0.04 eV (3%), and bound every complex a little too weakly.", "charges_and_bond_orders": "Charges, Wiberg's bond orders (both in intrinsic atomic orbitals) and frontier levels are ωB97M-V's in SMD. Atoms are numbered by their lines in that point's own structure, and angles are in degrees.", "free_energies": "A free energy adds to each method's energy the zero-point and thermal terms of a rigid rotor and harmonic oscillator, with Grimme's free-rotor entropy for soft modes, at 1 mol/L. Each state is the lowest arrangement that was found for it, with no symmetry number or entropy of conformers, so values are for one bond. Changes of conformer and of hydrogen bonds, the moves of protons away from an intermediate's centre or within the reactants' and products' complexes, and a metal's uptake of water are all taken to be fast.", "barriers_and_rates": "The barrier is the largest rise in free energy along the path, from the separate reactants, their complex, or any intermediate that is reached before that rise's top. B3LYP-D4, with estimated thermal terms, judges which minima off the path are so reached. But where such a minimum seemed deep enough to raise the barrier, and its way in lay within about 30 kJ/mol of that top, ωB97M-V at 25 °C settles it for all methods. Every method's barrier is along the path that is lowest by ωB97M-V, which needn't be its own lowest. Rates are Eyring's, with no tunnelling or recrossing. The continuum is that of pure water at 25 °C at every temperature, which is a rough stand-in for a hot or concentrated bath, and its own entropy is counted in the energy. Bringing molecules together costs a gas's entropy here, so a barrier from the separate reactants probably grows too fast with temperature, by roughly 15 kJ/mol in 100 K, and these rates give no reliable activation energy."}, "known_errors": "These calculations missed their check against measurements, in every method. On 31 measured rates of molecules in water, ωB97M-V's barriers are 13 kJ/mol (17%) off on average, which is over a hundredfold in rate. It orders 49 of 53 clearly different pairs of molecules' rates rightly, but its differences are about as far off as the measured ones are large. Against 19 etch rates of Si, Ge and their compounds, each taken as one site's barrier, it's 27 kJ/mol (30%) off, and orders only 16 of 21 clear pairs rightly, so it doesn't predict selectivities. Its 22 activation energies are 30 kJ/mol (51%) too low on average. No molecule tested an oxidation, fluoride's attack on Si, or any bond of Si or Ge but Si–O, and nothing tested HfO₂, ZrO₂, a low-k film or any III–V compound but AlN. For Si–Si and Si–H bonds, ωB97M-V's barriers are 4 kJ/mol (5%) off on average against five etch rates of silicon, in baths with no oxidant. In our oxidations by peroxides, ωB97M-V is on average 14 kJ/mol (about 12% of the barrier) above CCSD(T) at 100 highest saddles whose O–O is over 1.7 Å, by up to 49, but on average level with it at 292 shorter ones. So a barrier with a long O–O is probably too high, and its choice between two mechanisms with unlike O–O lengths is unreliable. The products' complex is the lowest oxidised form that was found, which may lie further steps beyond the last saddle. In our own tests, three new searches in place of the one, with an earlier and less thorough way of following them up, moved 102 barriers by 4 kJ/mol (6%) on average, 13 of them by over 10, and by at most 26. Converging and vibrating the structures again in a triple-zeta basis on every atom moved 21 smaller cases' barriers by 1.2 kJ/mol (1.4%) on average, and by at most 4. The forces leave out the grid's response. Adding it, on a finer grid, moved 34 structures' free energies by 0.3 kJ/mol on average (0.4% of a typical barrier), and by at most 3.", "separate_reactants": {"about": "The zero of every level is the cluster alone at 1 mol/L, and the etchant together with its waters at 1 mol/L, each in the continuum. That leaves out the coming together of Cl⁻, H₃O⁺ and H₂O₂ from a dilute bath, whose free energy is +42 kJ/mol by ωB97M-V at 1 mol/L, from three waters round each.", "cluster": {"centre": "Si1", "centre's_charge": 0.39, "centre's_neighbours": [{"atoms": "Si1–Si2", "group": "SiH₃, which leaves", "length_ang": 2.348, "bond_order": 1.01, "charge": 0.39}, {"atoms": "Si1–H3", "group": "H", "length_ang": 1.487, "bond_order": 0.96, "charge": -0.13, "angle_from_the_leaving_atom": 110}, {"atoms": "Si1–H4", "group": "H", "length_ang": 1.487, "bond_order": 0.96, "charge": -0.13, "angle_from_the_leaving_atom": 110}, {"atoms": "Si1–H5", "group": "H", "length_ang": 1.487, "bond_order": 0.96, "charge": -0.13, "angle_from_the_leaving_atom": 110}], "highest_filled_eV": -10.248, "lowest_empty_eV": 1.155}, "etchant_with_its_waters": {"molecules": "H₂O₂ + Cl⁻ + H₃O⁺ + 2 H₂O", "highest_filled_eV": -9.955}}, "mechanism": "oxidation in several steps", "lowest_path_found": [{"point": "the reactants' complex", "molecules": "Si₂H₆ + H₂O₂ + Cl⁻ + H₃O⁺ + 2 H₂O", "free_energy_at_25_C_kJ_per_mol": {"ωB97M-V": 33.7, "PBE0-D3(BJ)": 31.9, "r²SCAN-D4": 33.8, "LC-ωPBE-D3(BJ)": 32.7, "CCSD(T)": 35.0, "ωB97M-V in C-PCM": 38.9}, "energy_without_thermal_terms_by_ωB97M-V_kJ_per_mol": -12.1, "centre": "Si1", "centre's_charge": 0.39, "centre's_neighbours": [{"atoms": "Si1–Si2", "group": "SiH₃, which leaves", "length_ang": 2.347, "bond_order": 1.01, "charge": 0.39}, {"atoms": "Si1–H9", "group": "H", "length_ang": 1.486, "bond_order": 0.96, "charge": -0.13, "angle_from_the_leaving_atom": 111}, {"atoms": "Si1–H10", "group": "H", "length_ang": 1.485, "bond_order": 0.96, "charge": -0.13, "angle_from_the_leaving_atom": 111}, {"atoms": "Si1–H11", "group": "H", "length_ang": 1.487, "bond_order": 0.96, "charge": -0.13, "angle_from_the_leaving_atom": 110}]}, {"point": "saddle 1", "what": "Between the two ends of its descents, Si1–O3 forms.", "unstable_mode_per_cm": "27i", "that_mode_mostly_changes": ["Si1–O3"], "free_energy_at_25_C_kJ_per_mol": {"ωB97M-V": 134.4, "PBE0-D3(BJ)": 136.5, "r²SCAN-D4": 130.6, "LC-ωPBE-D3(BJ)": 139.9, "CCSD(T)": 143.4, "ωB97M-V in C-PCM": 145.5}, "energy_without_thermal_terms_by_ωB97M-V_kJ_per_mol": 93.2, "centre": "Si1", "centre's_charge": 0.47, "centre's_neighbours": [{"atoms": "Si1–Si2", "group": "SiH₃, which leaves", "length_ang": 2.345, "bond_order": 0.99, "charge": 0.36}, {"atoms": "Si1–O3", "group": "O(O)", "length_ang": 2.237, "bond_order": 0.18, "charge": -0.61, "hydrogen_bonds_accepted": 0, "angle_from_the_leaving_atom": 82}, {"atoms": "Si1–H9", "group": "H", "length_ang": 1.487, "bond_order": 0.94, "charge": -0.16, "angle_from_the_leaving_atom": 117}, {"atoms": "Si1–H10", "group": "H", "length_ang": 1.527, "bond_order": 0.85, "charge": -0.24, "angle_from_the_leaving_atom": 101}, {"atoms": "Si1–H11", "group": "H", "length_ang": 1.491, "bond_order": 0.93, "charge": -0.16, "angle_from_the_leaving_atom": 116}]}, {"point": "intermediate 1", "what": "an adduct", "molecules": "Si₂H₈O₂ + Cl⁻ + H₃O⁺ + 2 H₂O", "free_energy_at_25_C_kJ_per_mol": {"ωB97M-V": 133.0, "PBE0-D3(BJ)": 134.2, "r²SCAN-D4": 127.7, "LC-ωPBE-D3(BJ)": 138.5, "CCSD(T)": 141.8, "ωB97M-V in C-PCM": 143.8}, "energy_without_thermal_terms_by_ωB97M-V_kJ_per_mol": 92.3, "centre": "Si1", "centre's_charge": 0.48, "centre's_neighbours": [{"atoms": "Si1–Si2", "group": "SiH₃, which leaves", "length_ang": 2.349, "bond_order": 0.98, "charge": 0.35}, {"atoms": "Si1–O3", "group": "O(O)", "length_ang": 2.147, "bond_order": 0.22, "charge": -0.6, "hydrogen_bonds_accepted": 0, "angle_from_the_leaving_atom": 86}, {"atoms": "Si1–H9", "group": "H", "length_ang": 1.489, "bond_order": 0.93, "charge": -0.17, "angle_from_the_leaving_atom": 118}, {"atoms": "Si1–H10", "group": "H", "length_ang": 1.534, "bond_order": 0.84, "charge": -0.25, "angle_from_the_leaving_atom": 99}, {"atoms": "Si1–H11", "group": "H", "length_ang": 1.494, "bond_order": 0.91, "charge": -0.17, "angle_from_the_leaving_atom": 117}], "imaginary_modes_counted_as_real_per_cm": ["34i", "16i"]}, {"point": "saddle 2", "what": "Between the two ends of its descents, Si2–O3 forms, Si1–Si2 breaks and O3–O4 breaks.", "unstable_mode_per_cm": "233i", "that_mode_mostly_changes": ["Si2–O3", "O3–O4", "Si1–O3"], "free_energy_at_25_C_kJ_per_mol": {"ωB97M-V": 133.0, "PBE0-D3(BJ)": 127.7, "r²SCAN-D4": 110.4, "LC-ωPBE-D3(BJ)": 146.1, "CCSD(T)": 137.3, "ωB97M-V in C-PCM": 139.0}, "energy_without_thermal_terms_by_ωB97M-V_kJ_per_mol": 97.1, "note": "By ωB97M-V, with the thermal terms, it lies under a neighbouring minimum, and so is no barrier from that side.", "centre": "Si1", "centre's_charge": 0.58, "centre's_neighbours": [{"atoms": "Si1–Si2", "group": "SiH₃, which leaves", "length_ang": 2.397, "bond_order": 0.86, "charge": 0.33}, {"atoms": "Si1–O3", "group": "O(O)", "length_ang": 1.884, "bond_order": 0.37, "charge": -0.56, "hydrogen_bonds_accepted": 0, "angle_from_the_leaving_atom": 78}, {"atoms": "Si1–H9", "group": "H", "length_ang": 1.495, "bond_order": 0.91, "charge": -0.19, "angle_from_the_leaving_atom": 123}, {"atoms": "Si1–H10", "group": "H", "length_ang": 1.496, "bond_order": 0.91, "charge": -0.19, "angle_from_the_leaving_atom": 123}, {"atoms": "Si1–H11", "group": "H", "length_ang": 1.554, "bond_order": 0.78, "charge": -0.27, "angle_from_the_leaving_atom": 87}], "other_changing_bonds": [{"atoms": "Si2–O3", "length_ang": 2.718, "bond_order": 0.1}, {"atoms": "O3–O4", "length_ang": 1.542, "bond_order": 0.86}], "other_imaginary_modes_counted_as_real_per_cm": ["37i"]}, {"point": "the products' complex", "molecules": "Si₂H₆O + H₃O⁺ + Cl⁻ + 3 H₂O", "free_energy_at_25_C_kJ_per_mol": {"ωB97M-V": -479.3, "PBE0-D3(BJ)": -454.5, "r²SCAN-D4": -465.8, "LC-ωPBE-D3(BJ)": -469.4, "CCSD(T)": -486.5, "ωB97M-V in C-PCM": -484.5}, "energy_without_thermal_terms_by_ωB97M-V_kJ_per_mol": -532.6, "centre": "Si1", "centre's_charge": 1.02, "centre's_neighbours": [{"atoms": "Si1–Si2", "group": "SiH₃(O), which leaves", "length_ang": 3.103, "bond_order": 0, "charge": 1.02}, {"atoms": "Si1–O4", "group": "O(Si)", "length_ang": 1.664, "bond_order": 0.7, "charge": -1.01, "hydrogen_bonds_accepted": 1}, {"atoms": "Si1–H9", "group": "H", "length_ang": 1.476, "bond_order": 0.93, "charge": -0.16}, {"atoms": "Si1–H10", "group": "H", "length_ang": 1.479, "bond_order": 0.92, "charge": -0.17}, {"atoms": "Si1–H11", "group": "H", "length_ang": 1.484, "bond_order": 0.91, "charge": -0.18}]}], "barrier": {"at_25_C_kJ_per_mol": {"ωB97M-V": 134.4, "PBE0-D3(BJ)": 136.5, "r²SCAN-D4": 130.6, "LC-ωPBE-D3(BJ)": 146.1, "CCSD(T)": 143.4, "ωB97M-V in C-PCM": 145.5}, "range_over_the_methods_kJ_per_mol": 15.5, "that_range_as_percent_of_ωB97M-V's_barrier": 12, "by_ωB97M-V_it_runs": "from the separate reactants to saddle 1", "its_parts_by_ωB97M-V_kJ_per_mol": {"energy_in_a_vacuum": 224.6, "the_continuum": -131.3, "zero_point_energy": -1.6, "thermal_enthalpy": 0.7, "minus_T_times_entropy": 42.1}, "the_same_rise_by_the_structures'_B3LYP-D4_kJ_per_mol": 138.2}, "rates": [{"celsius": 25, "barrier_by_ωB97M-V_kJ_per_mol": 134.4, "log10_of_the_rate_per_second_with_1_mol_per_L_of_etchant_with_its_parts_together": {"ωB97M-V": -10.8, "PBE0-D3(BJ)": -11.1, "r²SCAN-D4": -10.1, "LC-ωPBE-D3(BJ)": -12.8, "CCSD(T)": -12.3, "ωB97M-V in C-PCM": -12.7}}, {"celsius": 80, "barrier_by_ωB97M-V_kJ_per_mol": 143.0, "log10_of_the_rate_per_second_with_1_mol_per_L_of_etchant_with_its_parts_together": {"ωB97M-V": -8.3, "PBE0-D3(BJ)": -8.6, "r²SCAN-D4": -7.7, "LC-ωPBE-D3(BJ)": -10.0, "CCSD(T)": -9.6, "ωB97M-V in C-PCM": -9.9}}], "another_path": {"mechanism": "oxidation in one step", "points": ["the reactants' complex", {"point": "saddle 3", "what": "Between the two ends of its descents, Si1–O4 forms, Si2–O4 forms, Si1–Si2 breaks, O3–O4 breaks and H16 moves from O4 to O7.", "unstable_mode_per_cm": "623i", "that_mode_mostly_changes": ["O3–O4", "Si2–O4", "Si1–O4"], "free_energy_at_25_C_kJ_per_mol": {"ωB97M-V": 141.4, "PBE0-D3(BJ)": 124.0, "r²SCAN-D4": 87.8, "LC-ωPBE-D3(BJ)": 163.9, "CCSD(T)": 134.0, "ωB97M-V in C-PCM": 140.9}, "energy_without_thermal_terms_by_ωB97M-V_kJ_per_mol": 96.8, "centre": "Si1", "centre's_charge": 0.43, "centre's_neighbours": [{"atoms": "Si1–Si2", "group": "SiH₃(O), which leaves", "length_ang": 2.446, "bond_order": 0.77, "charge": 0.54}, {"atoms": "Si1–O4", "group": "OH(O)(Si)", "length_ang": 2.616, "bond_order": 0.16, "charge": -0.4, "hydrogen_bonds_accepted": 0, "angle_from_the_leaving_atom": 49}, {"atoms": "Si1–H9", "group": "H", "length_ang": 1.479, "bond_order": 0.95, "charge": -0.13, "angle_from_the_leaving_atom": 126}, {"atoms": "Si1–H10", "group": "H", "length_ang": 1.486, "bond_order": 0.94, "charge": -0.13, "angle_from_the_leaving_atom": 102}, {"atoms": "Si1–H11", "group": "H", "length_ang": 1.486, "bond_order": 0.95, "charge": -0.12, "angle_from_the_leaving_atom": 100}], "other_changing_bonds": [{"atoms": "Si2–O4", "length_ang": 2.093, "bond_order": 0.29}, {"atoms": "O3–O4", "length_ang": 1.675, "bond_order": 0.72}, {"atoms": "O4–H16", "length_ang": 1.05, "bond_order": 0.62}, {"atoms": "O7–H16", "length_ang": 1.503, "bond_order": 0.21}]}, "the products' complex"], "barrier_at_25_C_kJ_per_mol": {"ωB97M-V": 141.4, "PBE0-D3(BJ)": 124.0, "r²SCAN-D4": 87.8, "LC-ωPBE-D3(BJ)": 163.9, "CCSD(T)": 134.0, "ωB97M-V in C-PCM": 140.9}}, "net_reaction": {"about": "That bond's reaction with the neutral reagent, between separate molecules in the continuum with no explicit water, each at 1 mol/L but for water, which is pure. The path's own products may differ from these, as by taking up water. Against eight measured equilibria, ωB97M-V's net reactions are 28 kJ/mol (109%) too favourable for the four in which HF replaces a borate's OH, and 6 (47%) off on average for the rest.", "smiles": "OO + [SiH3][SiH3] >> O + [SiH3]O[SiH3]", "free_energy_at_25_C_kJ_per_mol": {"ωB97M-V": -502.7, "PBE0-D3(BJ)": -475.6, "r²SCAN-D4": -489.2, "LC-ωPBE-D3(BJ)": -490.9, "CCSD(T)": -512.1, "ωB97M-V in C-PCM": -504.9}, "energy_without_thermal_terms_by_ωB97M-V_kJ_per_mol": -517.6}, "other_saddles_or_held_points": {"about": "These are the structures' own B3LYP-D4 energies, with no thermal terms, above the reactants' complex. None is on the paths above.", "list": [{"between": ["the reactants' complex", "the products' complex"], "is_a_saddle": true, "energy_kJ_per_mol": 93.2, "changing_bonds_ang": ["Si–Si 2.45", "Si–O 1.83", "Si–O 2.61", "O–O 1.65", "O–H 1.40", "O–H 1.50", "O–H 1.08", "O–H 1.05"]}, {"between": ["the products' complex", "an intermediate with the bond whole"], "is_a_saddle": true, "energy_kJ_per_mol": 110.7, "changing_bonds_ang": ["Si–Si 2.38", "Si–O 2.74", "Si–O 1.95", "O–O 1.53"]}, {"between": ["the reactants' complex", "an intermediate with the bond whole"], "is_a_saddle": true, "energy_kJ_per_mol": 119.2, "changing_bonds_ang": ["Si–O 2.36"]}]}, "starts_in_the_search": 15518, "doubts": ["Some of these results are doubtful; see the notes after them."], "series": ["Si–SiH₃, with H or SiH₃ on the centre, in which what changes is the number of SiH₃ groups on the centre", "Si–SiH₃, with H or OH on the centre, in which what changes is the number of OH groups on the centre", "Si–SiH₃, with H or F on the centre, in which what changes is the number of F groups on the centre", "MH₃–M′H₃, in which what changes is the elements M and M′", "Si–SiH₃, with H or NH₂ on the centre, in which what changes is the number of NH₂ groups on the centre", "SiH₃–SiH₃ with each etchant"], "structures_ang": {"the separate cluster": ["Si 0.959 0.636 -0.232", "Si -0.959 -0.636 0.233", "H 0.786 1.385 -1.506", "H 1.211 1.614 0.860", "H 2.148 -0.247 -0.360", "H -1.225 -1.594 -0.873", "H -0.777 -1.407 1.492", "H -2.143 0.249 0.387"], "the reactants' complex": ["Si 0.684 0.593 -3.129", "Si -0.942 2.010 -2.202", "O -1.768 -1.107 0.258", "O -2.153 -1.490 1.587", "Cl -0.314 -0.204 3.711", "O 1.516 -2.272 2.205", "O 0.871 -0.925 0.135", "O 1.145 1.290 1.368", "H 0.244 -0.824 -3.058", "H 1.976 0.734 -2.409", "H 0.900 0.948 -4.557", "H -0.488 3.425 -2.260", "H -2.218 1.893 -2.956", "H -1.202 1.659 -0.780", "H -0.130 -1.015 0.098", "H -2.208 -0.245 0.122", "H -1.503 -1.020 2.183", "H 0.972 -1.738 2.834", "H 1.147 -3.169 2.242", "H 0.672 0.989 2.183", "H 1.171 -1.560 0.893", "H 0.600 2.008 1.007", "H 1.027 0.020 0.524"], "saddle 1": ["Si 0.821 0.338 -3.036", "Si -1.214 -0.825 -2.939", "O 0.678 0.178 -0.809", "O -0.288 1.125 -0.245", "Cl 1.276 2.848 1.490", "O -1.736 -0.449 1.223", "O 0.113 -1.273 2.896", "O 2.122 0.091 2.547", "H 0.781 1.797 -2.752", "H 1.069 0.384 -4.542", "H 2.035 -0.420 -2.620", "H -1.001 -2.200 -2.405", "H -1.875 -0.982 -4.268", "H -2.204 -0.162 -2.046", "H -0.901 0.562 0.340", "H 0.254 1.753 0.378", "H 1.887 1.011 2.243", "H -2.505 -0.032 1.648", "H -2.097 -1.169 0.676", "H -0.626 -0.965 2.278", "H -0.207 -1.168 3.810", "H 2.617 0.202 3.376", "H 1.001 -0.643 2.757"], "intermediate 1": ["Si 0.836 0.283 -2.938", "Si -1.253 -0.790 -2.965", "O 0.681 0.171 -0.799", "O -0.303 1.111 -0.256", "Cl 1.232 2.886 1.444", "O -1.726 -0.461 1.228", "O 0.172 -1.291 2.844", "O 2.123 0.169 2.564", "H 0.851 1.757 -2.724", "H 1.123 0.281 -4.445", "H 2.015 -0.529 -2.510", "H -1.090 -2.229 -2.605", "H -1.915 -0.761 -4.302", "H -2.225 -0.218 -1.993", "H -0.910 0.545 0.337", "H 0.228 1.760 0.358", "H 1.863 1.075 2.242", "H -2.483 -0.044 1.676", "H -2.102 -1.175 0.684", "H -0.585 -0.982 2.250", "H -0.144 -1.250 3.765", "H 2.579 0.307 3.411", "H 1.033 -0.616 2.735"], "saddle 2": ["Si -0.030 2.484 1.969", "Si -1.722 3.497 0.607", "O -0.453 1.099 0.764", "O 0.345 -0.205 0.967", "Cl -1.710 -2.298 1.002", "O 1.714 -0.371 -1.205", "O -0.724 -3.761 -1.386", "O 1.542 -3.004 -1.929", "H -0.347 1.633 3.158", "H 1.415 2.460 1.583", "H 0.040 3.826 2.750", "H -2.409 2.799 -0.516", "H -2.793 3.956 1.541", "H -1.113 4.733 0.030", "H 2.621 -0.045 -1.067", "H -0.374 -0.941 0.961", "H 0.889 -0.283 0.100", "H -1.308 -3.557 -2.139", "H 1.340 0.200 -1.898", "H -1.078 -3.249 -0.580", "H 0.296 -3.413 -1.622", "H 2.200 -3.506 -1.419", "H 1.659 -2.054 -1.671"], "the products' complex": ["Si 0.560 2.375 0.466", "Si 1.531 0.732 -1.980", "O -0.519 -2.102 1.043", "O 1.175 1.092 -0.397", "Cl -2.717 0.849 -0.822", "O -2.175 -0.373 1.958", "O 1.807 -1.044 1.337", "O -1.116 -1.711 -1.412", "H -0.270 1.842 1.565", "H -0.222 3.258 -0.428", "H 1.701 3.135 1.034", "H 0.346 0.967 -2.834", "H 2.649 1.593 -2.437", "H 1.939 -0.688 -2.019", "H 1.731 -0.280 0.726", "H -2.395 0.097 1.109", "H -0.733 -2.024 0.037", "H -1.161 -1.431 1.490", "H -1.724 0.294 2.502", "H 2.541 -1.579 0.994", "H 0.429 -1.737 1.173", "H -1.664 -0.885 -1.321", "H -1.714 -2.378 -1.784"], "saddle 3": ["Si 1.104 -2.121 -1.879", "Si -0.417 -2.527 -0.007", "O -1.632 0.657 -0.151", "O -0.546 -0.530 -0.618", "Cl 0.900 2.997 2.003", "O -1.248 0.762 2.350", "O 1.610 0.572 0.191", "O -0.571 2.876 -0.765", "H 1.447 -0.802 -2.454", "H 2.350 -2.780 -1.406", "H 0.444 -2.954 -2.917", "H -1.861 -2.633 -0.310", "H 0.064 -3.961 -0.025", "H -0.112 -2.080 1.371", "H -1.206 1.554 -0.478", "H 0.331 -0.047 -0.300", "H -0.810 -0.049 2.658", "H -1.508 0.656 0.888", "H -0.551 1.465 2.391", "H 1.436 1.336 0.797", "H 2.119 0.948 -0.545", "H -0.107 3.084 0.084", "H -1.236 3.574 -0.877"]}, "notes_on_the_results": {"doubts": ["For saddle 1: the surface is so flat that the vibrations don't confirm it as a saddle."]}, "run_times": ["search by a learned potential (OrbMol-v2) plus a model of solvation, 4 runs (15 to 23 atoms): 177 to 1,526 s each on 16 vCPUs (AMD EPYC, Intel Xeon).", "convergence of saddles, with the descents to their ends, by B3LYP-D4 in C-PCM water, in PySCF, 7 runs (23 atoms): 412 to 1,213 s each on 8 vCPUs (AMD EPYC).", "relaxation of the lowest candidates by B3LYP-D4 in C-PCM water, in PySCF, 5 runs (23 atoms): 79 to 624 s each on 8 vCPUs (AMD EPYC, Intel Xeon).", "search by a learned potential (OrbMol-v2) plus a model of solvation, 2 runs (23 atoms): 343 to 501 s each on 32 vCPUs (AMD EPYC).", "vibrations by B3LYP-D4 in C-PCM water, in PySCF, 8 runs (23 atoms): 451 to 942 s each on 16 vCPUs (AMD EPYC, Intel Xeon).", "def2-TZVPD single points in PySCF, in four functionals in SMD water, and in ωB97M-V also in C-PCM and a vacuum, 17 runs (3 to 23 atoms): 18 to 797 s each on 4 vCPUs (AMD EPYC, Intel Xeon).", "search by a learned potential (OrbMol-v2) plus a model of solvation, 4 runs (3 to 9 atoms): 10 to 188 s each on 4 vCPUs (AMD EPYC, Intel Xeon).", "relaxation of the lowest candidates by B3LYP-D4 in C-PCM water, in PySCF, 6 runs (3 to 15 atoms): 16 to 277 s each on 4 vCPUs (AMD EPYC, Intel Xeon).", "vibrations by B3LYP-D4 in C-PCM water, in PySCF, 6 runs (3 to 15 atoms): 7 to 371 s each on 4 vCPUs (AMD EPYC, Intel Xeon)."]}